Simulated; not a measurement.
{"formula": "BiSnBS4", "space_group": "P2_1", "property": "point defect", "of": {"defect": "Bi on Sn's site"}, "method": {"name": "HSE06 supercell at one k-point, with the atoms held where r²SCAN+rVV10 left them after a search in PBEsol, and corrected for its size", "program": "VASP 6.6.1, with our DFT code for the band gap and the permittivities, and pydefect 0.10.1 for the correction"}, "notes": ["Charges from +1 to −1 were calculated, in a supercell of 56 atoms whose images lie 11.2 Å apart. There, at one mean-value k-point, away from Γ, VASP relaxed eleven defect structures with PBEsol, and then, with r²SCAN+rVV10, the best at each charge that the defect held. A relaxation stops, often at its first step in the second functional, once it is predicted to gain under 4 meV more in the first or 8 meV in the second, and that gain is counted. One that runs out of steps may have up to 50 meV left. The size correction (after Kumagai and Oba) uses a static permittivity of 11 to 56 by axis.", "Only the nearest neighbours are listed, so longer bonds may be left out.", "The remaining notes are on the crystal's structure and ground state.", "Without spin–orbit coupling, the gap in r²SCAN+rVV10 of a compound of Pb, Bi or Po can be far wider than the real one, as it is in PbTe and Bi₂Te₃.", "With spin–orbit coupling a gap in r²SCAN+rVV10 is usually too narrow, so it needn't be nearer the real one than the gap without."], "structure": {"cell": {"a": 5.979, "b": 6.267, "c": 9.124, "beta": 107.63}, "sites": [["Bi", "2a", 0.1919, 0, 0.355], ["Sn", "2a", 0.2301, 0.0724, 0.9426], ["B", "2a", 0.3468, 0.4963, 0.3032], ["S", "2a", 0.0651, 0.4929, 0.3398], ["S", "2a", 0.0967, 0.4801, 0.9218], ["S", "2a", 0.4931, 0.251, 0.2826], ["S", "2a", 0.5035, 0.7403, 0.2988]], "relaxed_in": "r²SCAN+rVV10", "starting_structure": "a guess, made by putting other elements into another crystal's structure, and relaxing or resizing it with learned potentials"}, "values": {"host_band_gap_eV": 2.05, "stable_charges": [1, -1], "transition_levels": [{"charges": "+1/-1", "above_valence_band_eV": 1.54, "below_conduction_band_eV": 0.51}]}, "ground_state": {"method": "r²SCAN+rVV10", "program": "our DFT code", "energy_above_hull_meV_per_atom": 0, "magnetic_order": "none"}, "notes_on_the_results": {"notes": ["VASP then ran HSE06 on three of the defect's structures and on the perfect cell, with the atoms held. Those are the states that were stable in r²SCAN or might become so, and the hybrid hasn't tested any other charge. The valence-band top is the perfect cell's highest level, moved by r²SCAN's step from its k-point to the true top, and the gap of 2.1 eV is HSE06's by our DFT code. These values leave out spin–orbit coupling, which narrows the ground state's gap by 0.18 eV.", "As the Fermi level rises through the gap, the defect's charge goes from +1 to −1. (+1/−1) lies 1.54 eV above the valence-band top and 0.51 eV below the conduction-band bottom. It takes more than one electron at once (negative U), and there the charge 0 lies 0.19 eV higher.", "Counting from the valence-band top, the study from r²SCAN+rVV10's energies, in the same gap, has (+1/−1) at 1.54 eV.", "At a charge of +1, it has 5 S at 2.61 to 3.17 Å, where Sn had 5 S at 2.67 to 3.26 Å. At a charge of −1, it has 3 S at 2.61 to 3.04 Å, where Sn had 4 S at 2.67 to 3.22 Å (of which 2 S are now 3.35 to 3.60 Å away), and lies 0.4 Å off the site, and one S atom has moved 0.8 Å away from the defect's site."], "on_the_method": {"known_error": "This sort of defect wasn't checked systematically, but donors' levels deeper than 0.1 eV were 0.3 eV from measured ones on average, and anion vacancies' 0.5 eV."}}, "run_times": {"this_property": ["Our DFT code, r²SCAN single point, 2 runs (14 atoms): 10 s (30 k-points) and 26 s (120 k-points) on 4 vCPUs (AMD EPYC).", "Our DFT code, r²SCAN single point with band energies (14 atoms, 30 k-points, bands at 100 k-points): 16 s on 16 vCPUs (AMD EPYC).", "Our DFT code, r²SCAN single point with band energies, 2 runs (14 atoms, 30 k-points): 22 s (bands at 35 k-points) and 26 s (bands at 40 k-points) on 4 vCPUs (AMD EPYC).", "Our DFT code, HSE06 single point with band energies (14 atoms, 30 k-points, bands at 5 k-points): 88 s on 16 vCPUs (AMD EPYC).", "Our DFT code, r²SCAN single point with band energies (14 atoms, 60 k-points, bands at 4 k-points): 20 s on 4 vCPUs (AMD EPYC).", "Our DFT code, r²SCAN DFPT Γ-point phonons, permittivity and Born charges with their ground state (14 atoms, 60 k-points, further k-points of its own for the field's response): 61 s on 16 vCPUs (AMD EPYC).", "Our DFT code, r²SCAN DFPT Γ-point phonons with their ground state (14 atoms, 200 k-points): 87 s on 16 vCPUs (AMD EPYC).", "pydefect, finite-size charge corrections, 12 runs: 1 to 4 s each on 4 vCPUs (AMD EPYC), summing to 30 s.", "Its runs, timed or not, include those on the perfect crystal, and the semilocal search for the defect's structures."]}}